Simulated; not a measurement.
{"formula": "BaSrNiWO6", "space_group": "F-43m", "property": "band gap", "method": {"name": "HSE06, without phonons or spin–orbit coupling, but for the values that name the coupling", "program": "dft", "known_error": "In our tests on 44 magnetic insulators of 3d metals, HSE06 missed the measured gap, mostly an edge of absorption, by 0.7 eV on average, and was usually too wide."}, "notes": ["Whether the gap is direct is judged in the zone of the magnetic cell, which is twice as large as the crystal's primitive cell and folds its bands.", "Excitations within a partly filled d shell can absorb light far below this gap.", "That is with the moments along c, and is only an estimate, since a magnet's band edges may be other states in the two methods.", "The remaining notes are on the crystal's structure and ground state.", "r²SCAN+U can choose the wrong magnetic order, or give one to a crystal that really has none."], "structure": {"cell": {"a": 7.997}, "sites": [["Ba", "4a", 0, 0, 0], ["Sr", "4b", 0.5, 0.5, 0.5], ["Ni", "4c", 0.25, 0.25, 0.25], ["W", "4d", 0.75, 0.75, 0.75], ["O", "24g", 0.5098, 0.25, 0.25]], "relaxed_in": "r²SCAN+U (U = 2.4 eV on Ni and 3 eV on W)", "starting_structure": "a calculated one from the Materials Project"}, "values": {"band_gap_eV": 4.55, "gap_type": "indirect", "least_direct_gap_eV": 4.6, "band_gap_with_spin_orbit_eV": 4.47, "sizes_of_the_largest_moments_within_atomic_spheres_μB": {"Ni": 1.74}}, "ground_state": {"method": "r²SCAN+U", "program": "dft", "energy_above_hull_meV_per_atom": 11, "band_gap_eV": 3.65, "band_gap_with_spin_orbit_eV": 3.57, "magnetic_order": "antiferromagnetic"}, "notes_on_the_results": {"notes": ["The gap with spin–orbit coupling is HSE06's, less the 0.08 eV that the coupling takes from the gap in r²SCAN+U on this structure."]}, "run_times": {"this_property": ["HSE06 single point with band energies (20 atoms, 25 k-points, bands at 3 k-points, spin-polarised): 64 s on 16 vCPUs (AMD EPYC)."]}}